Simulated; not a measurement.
{"material": "amorphous Mg₀.₈La₀.₂O₁.₁ on 4H-SiC", "family": "amorphous insulators on GaN and silicon carbide", "design": {"channel": "4H-SiC", "host": "Mg", "guest": "La", "share": 0.2, "nitrogen": 0}, "what": "band alignment of amorphous Mg₀.₈La₀.₂O₁.₁ on 4H-SiC(0001)", "method": "The line-up is the mean of 10 stacks in r²SCAN, and the insulator's edges are the median of 6 vibrating cells in dielectric-dependent PBE0. All were quenched with the learned potential PET-MAD. The channel's edges are HSE06's, with spin–orbit coupling. The code is our DFT code, but for the channel's lattice and spin–orbit shift and the permittivity, which are VASP's. The interfaces are abrupt, with no interlayer. A stack has a gap if r²SCAN gives it over 0.3 eV at its one k-point. The others are averaged in, and the barriers are unsound if they are the majority. The optical permittivity is from r²SCAN in VASP.", "check_against_measurements": {"summary": "Barriers for holes were compared with 18 photoemission values from three groups, mostly of simple oxides on GaN. A change of insulator within one group's values was 0.63 eV off, against 1.03 eV for predicting no change, but among the metal oxides alone it was hardly better than predicting no change. Barriers for electrons failed the same check (1.6 eV off, no better than no change), and oxynitrides, the interface's own dipole and the other properties are unchecked.", "properties": {"barrier for holes": {"bar": "missed, with an error in a change of 0.63 eV, where 0.5 was allowed and predicting no change gives 1.03", "least_change_taken_as_resolved": "0.65 eV"}}, "failed": {"barrier for electrons": "an error in a change of 1.63 eV, against a bar of 0.50 and 1.60 for predicting no change"}}, "known_limit": "Against 12 measured cases on GaN and SiC, ten of this method's conduction edges were within about 0.8 eV, as often high as low. MgO's was about 3 eV too low, and that of an oxide of Al and Ti 1.5 eV too high. So a change in the barrier for electrons between insulators was no better than predicting none.", "caveats": ["By our own rule, a cell is partly crystallised if its cations' strongest Bragg peak is over half a perfect crystal's. Glassy ones have 0.15 to 0.4 of it, and some lie between.", "The hybrid's gaps of these glasses can miss those of real films by about 2 eV either way. Silica's is 9.9 eV against a measured 8.9 (Afanas'ev and Stesmans, 2000), and MgO's barriers on GaN are 2.3 eV for holes and 0.1 for electrons, against a measured 1.2 and 2.8 (Supardan and colleagues, 2019)."], "why_null": "On GaN, this method put the conduction edge about 3 eV too low for MgO, and 1.5 eV too high for an oxide of Al and Ti, so it gives no barrier for electrons for insulators like those.", "percent_of_stacks_with_a_gap": 100.0, "channel_gap_ev": 3.137, "values": {"electron_barrier_ev": null, "hole_barrier_ev": 2.173, "insulator_gap_ev": 5.428, "density_g_cm3": 3.925, "optical_permittivity": 3.282}, "standard_errors_of_sampling": {"electron_barrier_ev": null, "hole_barrier_ev": 0.123, "insulator_gap_ev": 0.061, "density_g_cm3": 0.014, "optical_permittivity": 0.012}, "partly_crystallised_but_counted_with_the_rest": {"stacks": "0 of 10", "cells_of_the_glass": "0 of 6"}, "definitions": "The barrier for holes is the channel's valence edge less the insulator's, and that for electrons is the insulator's conduction edge less the channel's. By our own rule, the glass's valence edge passes over one filled level for every 20 anions, which in oxides usually puts it 0.2 to 0.7 eV under the highest, and with nitrogen can put it further. Its conduction edge passes over up to as many empty levels that are spread over fewer than ten atoms.", "run_times": ["r²SCAN and HSE06 on the channel's crystal in our DFT code (8 atoms): 8 s on 16 vCPUs (Intel Xeon).", "melt, quench and vibrations of the glass with PET-MAD, 6 runs (126 atoms): 1,002 to 2,464 s each on 4 vCPUs (AMD EPYC, Intel Xeon).", "r²SCAN relaxation of the glass in our DFT code, 6 runs (126 atoms): 178 to 383 s each on 16 vCPUs (AMD EPYC, Intel Xeon).", "levels of the glass in our DFT code, once with HSE06 and twice with dielectric-dependent PBE0, 6 runs (126 atoms): 284 to 640 s each on 16 vCPUs (AMD EPYC, Intel Xeon).", "melt and quench of the insulator on the channel with PET-MAD, 10 runs (285 atoms): 657 to 2,538 s each on 16 vCPUs (AMD EPYC, Intel Xeon).", "r²SCAN relaxation of the stack in our DFT code, 10 runs (381 atoms): 284 to 684 s each on 16 vCPUs (Intel Xeon)."]}